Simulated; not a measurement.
{"formula": "BaDy2Se4", "space_group": "Pnma", "property": "orbital make-up of the electronic states", "method": {"name": "r²SCAN+rVV10, with Löwdin's projections of the states", "program": "our DFT code", "known_error": "In our tests on 61 crystals, our DFT code and VASP agreed within 0.05 eV on a centre and 1 point on a share nine times in ten, but another choice of orbitals often changes a share by 10 to 60% of itself, and typically moves a centre by 0.1 eV, or by 0.3 for an early metal's d and 0.7 for a metal's p."}, "notes": ["Our DFT code projects the states on free atoms' orbitals, made orthogonal by Löwdin's method, and our own script averages over energy, so counts and shares are approximate.", "A shell's centre is the mean energy of the middle 80% of its filled states, over all its element's atoms, and its marks are the means around their 10% and 90% points. Its count includes its share of the bonds, so a formally empty shell has one too.", "Energies are from the valence-band top, and states are counted down to −17 eV. A shell may have gaps between its marks, so its centre is a mean and needn't be a level. Weight in a distant band can pull a mark far out, and the centre too.", "The shares of the highest filled and the lowest empty state are means over any states that are degenerate with them. Those within 0.3 eV can differ, since a flatter band nearby can outweigh that state.", "The rest of the states lies in shells that aren't named, such as most elements' outer s, or in no orbital, as between the atoms. Most metals' empty p shells aren't projected on, so their neighbours' counts and shares take in part of that weight.", "The empty d shell of Ba is projected on for the shares, and not for the counts.", "The d shells of Ba and Dy are wide enough to take in part of the neighbours' states, so their weight in the filled states can be too high.", "These states are calculated without spin–orbit coupling, which would split Ba 5p and Se 4p.", "The remaining notes are on the crystal's structure and ground state.", "Dy is calculated as trivalent, with its 4f electrons held in the core, so their moment and levels are left out. Its PAW file is pslibrary's, regenerated with an added f projector that was set by agreement with VASP.", "The gap in r²SCAN+rVV10 is typically 20 to 30% too narrow, by our tests."], "structure": {"cell": {"a": 12.709, "b": 4.171, "c": 15.066}, "sites": [["Ba", "4c", 0.2408, 0.25, 0.1645], ["Dy", "4c", 0.065, 0.25, 0.3916], ["Dy", "4c", 0.0793, 0.25, 0.9002], ["Se", "4c", 0.0851, 0.25, 0.5774], ["Se", "4c", 0.2934, 0.25, 0.837], ["Se", "4c", 0.3735, 0.25, 0.5251], ["Se", "4c", 0.4762, 0.25, 0.2831]], "relaxed_in": "r²SCAN+rVV10", "starting_structure": "a calculated one from the Materials Project"}, "values": {"filled_shells": {"Ba 5p": {"electrons_per_atom": 6.0, "centre_eV": -12.49, "lower_mark_eV": -13.1, "upper_mark_eV": -11.5}, "Dy 5d": {"electrons_per_atom": 1.8, "centre_eV": null, "lower_mark_eV": null, "upper_mark_eV": -1.1}, "Se 4p": {"electrons_per_atom": 4.9, "centre_eV": -1.85, "lower_mark_eV": -3.2, "upper_mark_eV": -0.7}}, "shares_within_0.3_eV_of_the_valence_band_top_percent": {"Se 4p": 93, "Dy 5d": 3, "Ba 5d": 1, "the rest": 2}, "shares_within_0.3_eV_of_the_conduction_band_bottom_percent": {"Dy 5d": 55, "Ba 5d": 33, "Se 4p": 5, "the rest": 7}, "shares_of_the_highest_filled_state_percent": {"Se 4p": 96, "Dy 5d": 2, "the rest": 2}, "shares_of_the_lowest_empty_state_percent": {"Dy 5d": 55, "Ba 5d": 34, "Se 4p": 3, "the rest": 8}}, "ground_state": {"method": "r²SCAN+rVV10", "program": "our DFT code", "energy_above_hull_meV_per_atom": 0, "magnetic_order_without_4f_moments": "none"}, "notes_on_the_results": {"notes": ["Part of Dy 5d lies far down, among the s bands, which pull its lower mark down to −11.4 eV, and can pull its centre too, which comes out at −3.06 eV, so neither is given as a value.", "The highest energy at which Ba 5p holds most of the states is −12.24 eV, with no empty range between that and the next filled states."]}, "run_times": {"this_property": ["Our DFT code, r²SCAN+rVV10 single point with density of states, 2 runs (28 atoms, 54 k-points, 260-point k-mesh for the density of states): 3.3 to 4.7 min each on 16 vCPUs (AMD EPYC).", "Of these, the runs added for the analysis of the shells (methods run: r²SCAN+rVV10) used 53 vCPU-minutes.", "Of these, the runs added for the analysis of the band edges (methods run: r²SCAN+rVV10) used 75 vCPU-minutes.", "A calculation may also rest on runs that weren't added for it."]}}